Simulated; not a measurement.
{"material": "amorphous SiO₂/largely crystalline HfO₂ with an oxide layer of 75% P and 25% Al", "family": "dipole layers between amorphous silica and largely crystalline hafnia", "design": {"dopant": "P", "codopant": "Al", "share": 25}, "added_cations_1e14_per_cm2": {"Al": 1.81, "P": 5.44}, "method": "Learned potentials made this structure. NEP89 quenched the two films, and PET-MAD relaxed them, and then, with every mass set to 25 u, melted the middle of the stack at 5000 K, held it at 3200 K for 4.5 ps, cooled it to 1400 K in 9 ps and then to 100 K, and relaxed it. r²SCAN at 500 eV (PAW, Γ point, dipole correction) then relaxed it for up to 12 steps, towards 0.12 eV/Å. Atoms tagged 0 stayed where the potentials put them, and those tagged 2 moved as one body. The undoped stacks' and crystalline oxides' values were calculated beforehand in the DFT code, with the same PAW files. A threshold shift is the vacuum step of a blank, which is the same stack with a layer of HfO₂, less this stack's. In trials with P alone, no chain of bonds joined the silica to the hafnia in 3 of 16 cells. The shift of such a cell is that of two separate faces with the oxide between them, and not of a bonded gate stack.", "check_against_measurements": "This method missed its check: for six elements, differences between mean shifts were 0.32 V off, where 0.25 was allowed and predicting no change gives 0.44. That supports a large change's direction, and not its size. The other quantities are unchecked. Measured with Al alone, in other stacks: +40 mV for each 10¹⁴/cm² (Suarez-Segovia et al., IEEE Electron Device Letters), and +0.12 V for 0.56 nm of its oxide (Zheng et al., IEEE Transactions on Electron Devices, 2022). No measured shift was compared for P.", "limits": "There is no silicon channel, gate metal or fixed charge, and the layer was put at the interface by hand. The potentials have no explicit long-range electrostatics. PET-MAD's energies favour large dipoles more than r²SCAN's do, so it probably exaggerates differences between layers. The slab's free faces can set its gap. The melt's height is fixed by an assumed volume for each oxide, which the added thickness mostly repeats.", "note": "This is one small glass. Its step scatters from glass to glass by 0.6 to 1.2 V, depending on the layer, so only the mean of many is a prediction. A state's shares are as the DFT code divides it among the atoms, and another division would give other shares.", "zero_of_the_shifts": "The blank only adds HfO₂ to HfO₂, which should shift nothing, yet its vacuum step lies 0.26 ± 0.05 V from that of the stack with no layer, for an unknown cause. So the zero of these shifts is unsure by about that much, and those from the blank were mostly more negative than the measured ones.", "threshold_shift_of_all_cells_V": {"mean": -0.291, "standard_error": 0.093, "cells": 126, "mean_from_the_stack_with_no_layer": -0.027}, "r2SCAN": {"vacuum_step_hafnia_less_silica_eV": -2.456, "slab_gap_eV": 3.757, "highest_filled_state_shares": {"O": 0.94, "Si": 0.01, "Hf": 0.0, "P": 0.05, "Al": 0.0}, "lowest_empty_state_shares": {"O": 0.43, "Si": 0.0, "Hf": 0.56, "P": 0.0, "Al": 0.0}, "threshold_shift_V": 0.776, "largest_force_left_eV_per_angstrom": 0.087, "dopants": {"Al": {"effective_coordination_number": 3.95, "oxygen_bond_angstrom": 1.766, "share_of_its_oxygens_on_Si": 0.25, "share_of_its_oxygens_on_Hf": 0.12}, "P": {"effective_coordination_number": 3.91, "oxygen_bond_angstrom": 1.532, "share_of_its_oxygens_on_Si": 0.3, "share_of_its_oxygens_on_Hf": 0.35}}, "Si_O_Si_bridges": 43, "oxygens_on_one_Si": 10, "O_O_bonds": 0}, "structure_from_the_learned_potentials": {"cell_angstrom": [10.5, 10.5, 30.0], "elements": "O O Si O O Si O Si Si O O O Si O O O O O O O O O O Si O O O O O Si Si O Si Si O O O O Si O O O O Si Si O Si Si Si O O Si Si O Si O O O Si O O O Si O Si O O Si O O O Si O O Hf O O O Hf O Hf O O O O O O Hf O O Hf O O O O O Hf O Hf O Hf O Hf O Hf Hf O Hf Hf Hf O Hf O O Hf O O Hf O Hf O Hf O O O O O O O O Hf Hf O Hf O O O O Hf O Hf O O O O O O P O P O O P O O O O O O O O O O O Al Al P P P O", "tags": "10111001000001111011110001100110010111100010001010000010110100100001101012122121121112211211112112221122221222212121212211221221111211122221121211111111111111111111111111", "positions_angstrom": [[7.664, 9.247, 11.385], [4.267, 9.809, 8.804], [2.543, 1.406, 11.714], [10.152, 3.079, 13.801], [1.018, 1.95, 11.961], [1.011, 0.326, 6.756], [6.202, 9.382, 6.883], [7.467, 8.81, 15.104], [4.406, 6.244, 7.225], [1.91, 1.123, 5.655], [3.037, 5.492, 7.616], [6.726, 3.792, 5.196], [10.164, 8.204, 6.644], [1.136, 6.476, 9.966], [5.46, 1.157, 13.799], [2.743, 0.003, 12.549], [8.939, 2.999, 11.518], [7.624, 4.59, 7.614], [2.637, 8.974, 10.486], [6.585, 10.149, 15.365], [3.719, 2.425, 12.079], [2.639, 1.045, 10.125], [8.337, 10.475, 7.874], [10.288, 6.881, 9.185], [7.386, 8.302, 8.922], [1.965, 4.044, 9.407], [6.625, 1.829, 11.29], [5.408, 3.419, 7.477], [9.9, 5.67, 8.179], [3.321, 9.101, 11.974], [6.42, 8.506, 12.192], [10.489, 1.35, 7.462], [3.357, 1.663, 6.182], [1.663, 5.093, 10.617], [8.288, 2.269, 6.542], [0.538, 4.487, 11.62], [2.918, 5.461, 11.59], [1.873, 5.797, 14.037], [7.785, 7.911, 10.416], [9.252, 4.658, 5.692], [2.946, 2.609, 7.463], [0.332, 9.541, 6.031], [4.963, 9.178, 12.008], [2.288, 4.052, 7.791], [7.985, 3.82, 6.224], [8.599, 2.178, 9.178], [7.715, 2.676, 10.48], [4.647, 9.438, 7.263], [2.785, 10.147, 9.347], [0.233, 6.815, 6.009], [1.908, 10.267, 7.981], [6.268, 4.406, 8.467], [8.918, 1.454, 7.78], [4.84, 5.424, 5.859], [0.939, 6.038, 15.299], [10.433, 8.205, 8.258], [3.001, 7.795, 12.864], [6.757, 3.915, 9.914], [7.622, 9.087, 7.537], [9.17, 7.104, 10.331], [4.16, 0.255, 6.41], [5.475, 5.844, 8.434], [10.408, 3.103, 12.149], [4.175, 7.852, 7.016], [10.364, 5.351, 6.647], [8.543, 8.26, 6.484], [1.026, 4.237, 6.79], [3.081, 6.2, 13.016], [4.488, 5.789, 13.725], [4.233, 2.712, 5.266], [8.387, 2.692, 19.555], [5.255, 3.833, 5.881], [6.594, 7.137, 11.264], [6.647, 0.75, 24.744], [6.542, 2.355, 20.495], [6.65, 4.249, 24.754], [1.396, 0.748, 24.745], [7.638, 0.442, 20.243], [2.692, 9.49, 24.376], [2.947, 8.867, 17.346], [6.512, 6.082, 20.648], [9.417, 2.497, 22.985], [5.249, 0.594, 21.262], [8.364, 5.445, 20.477], [2.683, 4.334, 20.81], [9.089, 7.749, 24.797], [6.695, 5.996, 22.792], [1.728, 6.123, 20.638], [8.684, 6.016, 18.012], [6.692, 9.499, 22.787], [9.501, 7.476, 19.522], [0.066, 1.088, 21.032], [0.158, 7.495, 21.154], [5.335, 7.716, 21.257], [6.696, 2.506, 22.79], [1.746, 5.588, 16.645], [6.904, 6.054, 17.09], [1.444, 5.994, 22.792], [2.694, 2.493, 24.378], [6.648, 7.751, 24.746], [6.487, 9.399, 20.685], [7.198, 7.884, 16.357], [7.944, 9.496, 24.371], [4.164, 9.492, 22.985], [0.03, 0.747, 23.271], [7.944, 2.495, 24.375], [9.741, 9.325, 19.0], [7.944, 5.996, 24.378], [2.693, 5.991, 24.38], [0.029, 7.746, 23.272], [3.837, 7.743, 24.802], [4.017, 7.822, 18.533], [3.842, 4.242, 24.804], [5.855, 6.728, 18.777], [5.278, 7.744, 23.275], [6.55, 4.203, 17.728], [4.166, 5.994, 22.992], [9.462, 4.407, 19.299], [1.396, 7.743, 24.748], [0.033, 4.247, 23.275], [2.091, 1.165, 17.072], [3.427, 9.859, 20.884], [9.089, 0.744, 24.796], [9.416, 9.498, 22.979], [5.969, 3.854, 13.208], [3.837, 0.738, 24.798], [1.446, 2.503, 22.791], [0.316, 7.494, 15.568], [7.764, 7.914, 20.412], [2.779, 8.025, 20.262], [5.096, 3.045, 17.324], [5.283, 4.246, 23.279], [0.107, 4.104, 21.027], [1.65, 2.688, 20.71], [10.079, 1.09, 17.511], [4.169, 2.496, 22.991], [1.442, 9.494, 22.788], [9.092, 4.245, 24.798], [5.278, 0.744, 23.272], [5.805, 4.226, 21.05], [9.467, 0.719, 19.483], [1.4, 4.246, 24.753], [0.659, 2.912, 16.075], [9.417, 5.996, 22.988], [4.193, 6.264, 16.827], [9.063, 9.229, 15.099], [0.396, 5.931, 19.164], [3.071, 5.414, 17.412], [5.326, 1.376, 16.342], [0.032, 8.811, 14.672], [0.154, 8.529, 13.245], [0.997, 9.83, 15.315], [0.811, 1.948, 17.326], [10.155, 5.038, 15.272], [6.555, 5.464, 15.102], [6.871, 8.239, 13.719], [2.911, 6.069, 18.809], [3.293, 3.937, 17.64], [8.629, 3.147, 15.908], [3.986, 10.186, 15.203], [4.85, 9.466, 19.423], [5.297, 2.168, 19.084], [0.828, 2.837, 18.635], [2.61, 0.955, 20.318], [5.424, 2.322, 12.464], [2.503, 10.084, 16.202], [5.453, 4.702, 14.366], [9.877, 3.502, 15.248], [5.298, 0.474, 15.124], [4.676, 3.853, 15.362]]}, "structure_after_r2SCAN": {"cell_angstrom": [10.5, 10.5, 30.0], "elements": "O O Si O O Si O Si Si O O O Si O O O O O O O O O O Si O O O O O Si Si O Si Si O O O O Si O O O O Si Si O Si Si Si O O Si Si O Si O O O Si O O O Si O Si O O Si O O O Si O O Hf O O O Hf O Hf O O O O O O Hf O O Hf O O O O O Hf O Hf O Hf O Hf O Hf Hf O Hf Hf Hf O Hf O O Hf O O Hf O Hf O Hf O O O O O O O O Hf Hf O Hf O O O O Hf O Hf O O O O O O P O P O O P O O O O O O O O O O O Al Al P P P O", "tags": "10111001000001111011110001100110010111100010001010000010110100100001101012122121121112211211112112221122221222212121212211221221111211122221121211111111111111111111111111", "positions_angstrom": [[7.608, 9.242, 11.374], [4.267, 9.809, 8.804], [2.523, 1.442, 11.662], [10.142, 3.079, 13.731], [0.988, 1.97, 11.876], [1.011, 0.326, 6.756], [6.202, 9.382, 6.883], [7.346, 8.886, 15.02], [4.406, 6.244, 7.225], [1.91, 1.123, 5.655], [3.037, 5.492, 7.616], [6.726, 3.792, 5.196], [10.164, 8.204, 6.644], [1.148, 6.494, 9.944], [5.398, 1.231, 13.766], [2.716, 0.048, 12.514], [8.898, 3.017, 11.502], [7.624, 4.59, 7.614], [2.574, 8.996, 10.456], [6.381, 10.149, 15.351], [3.68, 2.476, 12.034], [2.662, 1.066, 10.089], [8.337, 10.475, 7.874], [10.288, 6.881, 9.185], [7.386, 8.302, 8.922], [1.952, 4.035, 9.402], [6.593, 1.824, 11.27], [5.408, 3.419, 7.477], [9.9, 5.67, 8.179], [3.249, 9.132, 11.937], [6.346, 8.494, 12.132], [10.489, 1.35, 7.462], [3.357, 1.663, 6.182], [1.642, 5.1, 10.584], [8.288, 2.269, 6.542], [0.498, 4.514, 11.577], [2.897, 5.479, 11.548], [1.767, 5.821, 13.953], [7.777, 7.904, 10.411], [9.252, 4.658, 5.692], [2.946, 2.609, 7.463], [0.332, 9.541, 6.031], [4.89, 9.159, 11.946], [2.288, 4.052, 7.791], [7.985, 3.82, 6.224], [8.599, 2.178, 9.178], [7.69, 2.668, 10.461], [4.647, 9.438, 7.263], [2.786, 10.161, 9.328], [0.233, 6.815, 6.009], [1.908, 10.267, 7.981], [6.268, 4.406, 8.467], [8.918, 1.454, 7.78], [4.84, 5.424, 5.859], [0.732, 6.145, 15.114], [10.433, 8.205, 8.258], [2.875, 7.848, 12.842], [6.743, 3.916, 9.915], [7.622, 9.087, 7.537], [9.168, 7.104, 10.337], [4.16, 0.255, 6.41], [5.475, 5.844, 8.434], [10.382, 3.118, 12.083], [4.175, 7.852, 7.016], [10.364, 5.351, 6.647], [8.543, 8.26, 6.484], [1.026, 4.237, 6.79], [2.984, 6.252, 12.956], [4.402, 5.876, 13.655], [4.233, 2.712, 5.266], [8.055, 2.796, 19.412], [5.255, 3.833, 5.881], [6.566, 7.124, 11.229], [6.307, 0.853, 24.618], [6.206, 2.456, 20.365], [6.31, 4.353, 24.628], [1.056, 0.851, 24.618], [7.31, 0.56, 20.142], [2.351, 9.594, 24.249], [2.664, 8.969, 17.226], [6.182, 6.179, 20.521], [9.077, 2.601, 22.859], [4.921, 0.688, 21.14], [8.03, 5.531, 20.386], [2.368, 4.433, 20.707], [8.748, 7.853, 24.67], [6.355, 6.1, 22.666], [1.418, 6.224, 20.517], [8.398, 6.085, 17.937], [6.352, 9.603, 22.661], [9.182, 7.587, 19.416], [-0.285, 1.19, 20.913], [-0.158, 7.608, 21.034], [5.003, 7.822, 21.13], [6.356, 2.61, 22.664], [1.44, 5.79, 16.543], [6.648, 6.168, 16.987], [1.104, 6.097, 22.666], [2.354, 2.597, 24.252], [6.308, 7.854, 24.62], [6.177, 9.497, 20.546], [7.178, 7.953, 16.291], [7.603, 9.6, 24.245], [3.824, 9.596, 22.859], [-0.31, 0.851, 23.145], [7.604, 2.599, 24.249], [9.379, 9.443, 18.907], [7.604, 6.1, 24.251], [2.352, 6.095, 24.254], [-0.311, 7.85, 23.145], [3.497, 7.847, 24.676], [3.711, 7.92, 18.42], [3.502, 4.345, 24.678], [5.583, 6.895, 18.646], [4.938, 7.847, 23.148], [6.232, 4.341, 17.683], [3.826, 6.098, 22.866], [9.138, 4.514, 19.208], [1.056, 7.847, 24.621], [-0.307, 4.35, 23.149], [1.84, 1.274, 16.989], [3.109, 9.951, 20.766], [8.748, 0.848, 24.67], [9.075, 9.601, 22.853], [5.886, 3.929, 13.119], [3.496, 0.842, 24.672], [1.106, 2.607, 22.665], [0.116, 7.615, 15.248], [7.454, 8.002, 20.335], [2.461, 8.118, 20.143], [4.813, 3.168, 17.21], [4.943, 4.35, 23.152], [-0.215, 4.204, 20.924], [1.336, 2.793, 20.603], [9.823, 1.198, 17.393], [3.829, 2.6, 22.865], [1.102, 9.598, 22.662], [8.752, 4.348, 24.672], [4.938, 0.848, 23.146], [5.464, 4.334, 20.937], [9.131, 0.849, 19.356], [1.059, 4.35, 24.627], [0.432, 3.072, 16.046], [9.076, 6.1, 22.862], [3.906, 6.375, 16.702], [8.905, 9.388, 14.902], [0.09, 6.028, 19.064], [2.77, 5.536, 17.277], [5.297, 1.504, 16.301], [-0.129, 8.993, 14.445], [0.015, 8.827, 13.006], [0.822, 9.968, 15.17], [0.558, 2.056, 17.245], [9.955, 5.136, 15.062], [6.419, 5.531, 15.028], [6.738, 8.251, 13.678], [2.628, 6.142, 18.697], [2.978, 4.05, 17.427], [8.416, 3.24, 15.673], [3.814, 10.391, 15.194], [4.531, 9.567, 19.302], [4.94, 2.29, 18.981], [0.562, 2.924, 18.56], [2.279, 1.047, 20.241], [5.382, 2.366, 12.408], [2.288, 10.221, 16.097], [5.34, 4.766, 14.264], [9.706, 3.594, 15.103], [5.178, 0.583, 15.097], [4.528, 3.919, 15.236]]}, "run_times": ["melt and quench of 2 cells with the learned potential PET-MAD, 64 runs (170 atoms): 2,314 to 6,516 s each on 4 vCPUs (AMD EPYC, Intel Xeon).", "r²SCAN relaxation, 128 runs (170 atoms): 113 to 1,440 s each on 16 vCPUs (AMD EPYC, Intel Xeon).", "HSE06 single point, 3 runs (170 atoms): 576 to 967 s each on 16 vCPUs (AMD EPYC, Intel Xeon)."]}